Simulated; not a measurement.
{"formula": "Sc6Pd5Si", "space_group": "Cmmm", "property": "optical response and colour of a metal", "method": {"name": "r²SCAN", "program": "dft", "known_error": "In our tests on 21 metals, its reflectance near 633 nm missed the measured one by 4 percentage points in the median, but by 19 to 28 in copper, TiN and AuAl₂, and in an earlier test by 38 in VN."}, "notes": ["The spectrum is that of independent particles, without local fields or spin–orbit coupling. The free electrons' damping isn't calculated, but taken as 0.1 eV. The transitions between bands are smeared by 0.1 eV, and their lifetimes, which would smooth peaks and dips, are left out.", "A reflectance is a flat surface's at normal incidence, and the colour is that of its mirror reflection in daylight. They and ε are means over polarisations. The film is free-standing and has that mean ε, and the sunlight is AM1.5G. The sphere is far smaller than the wavelength, and a value for a range is a mean over photon energy. The dip is the lowest clear local minimum from 390 to 750 nm, and its place is only rough.", "The lowest plasmon is taken as the first energy at which ε₁ rises through zero with an ε₂ under 2, or under 5 if that zero is sharp. The strongest peak of energy loss can lie far higher. Over 8 eV ε₁ often grazes zero, so the plasmon can be many eV wide, and another zero could have counted. Its energy hasn't been tested against measurement."], "structure": {"cell": {"a": 4.66, "b": 13.988, "c": 6.588}, "sites": [["Sc", "4k", 0, 0, 0.2487], ["Sc", "8n", 0, 0.3333, 0.2496], ["Pd", "2b", 0.5, 0, 0], ["Pd", "4i", 0, 0.1672, 0], ["Pd", "4j", 0, 0.166, 0.5], ["Si", "2c", 0.5, 0, 0.5]], "relaxed_in": "r²SCAN", "starting_structure": "a calculated one from the Alexandria database"}, "values": {"unscreened_plasma_energy_of_free_electrons_eV": 4.05, "least_unscreened_plasma_energy_over_polarisations_eV": 3.77, "polarisation_of_plasmon_and_onset": "along a", "lowest_plasmon_eV": 12.17, "interband_onset_eV": null, "reflectance_percent": {"450 nm": 26, "550 nm": 38, "633 nm": 53, "650 nm": 56}, "permittivity_at_633_nm": {"ε1": -4.3, "ε2": 7.6}, "dip_in_reflectance": {"wavelength_nm": 430, "reflectance_percent": 26}, "interband_ε2": {"0.5 eV": 98, "0.75 eV": 40, "1 eV": 21, "1.25 eV": 12, "1.5 eV": 10, "2 eV": 7.1, "3 eV": 5.7, "5 eV": 14}, "plasmonic_quality_−ε1/ε2_at_633_nm": 0.57, "colour_CIELAB": {"L*": 69, "a*": 9, "b*": 18, "C*": 20}, "sunlight_absorbed_by_an_opaque_piece_percent": 41, "daylight_through_a_10_nm_film_percent": 54, "width_of_hyperbolic_range_eV": 0.0, "absorption_of_a_small_sphere_in_water_um2_per_um3": {"400 to 700 nm": 26, "700 to 1350 nm": 7.4}, "mean_interband_ε2_from_800_to_2500_nm": 29}, "ground_state": {"method": "r²SCAN", "program": "dft", "energy_above_hull_meV_per_atom": 38, "magnetic_order": "none"}, "notes_on_the_results": {"notes": ["The free electrons' plasma energy is 4.05 eV (4.3 along a, 3.8 along b and 4.1 along c). The plasmon is given for light polarised along a, where the crystal conducts best. That polarisation's ε₁ first rises through zero at 2.35 eV, but with an ε₂ of 5.4 that is too damped to count as a plasmon. The lowest zero that is sharp, or has little loss, is the plasmon at 12.17 eV.", "Up to 8 eV, the mean ε₂ of the transitions between bands has a local peak of 15 at 4.7 eV. For light polarised along a, the ε₂ of the transitions between bands is already over 1 at 0.3 eV, the lowest energy that is looked at, so no onset is given. A clear window, in which it stays under 1 just above the plasmon, is looked for only where the plasmon lies under 5 eV.", "At 633 nm, depending on the polarisation, it reflects 54% along a, 51% along b and 55% along c, a contrast of 4 points.", "Between 0.5 and 5 eV, a small sphere of it in water absorbs with its most prominent peak at 2.18 eV, where its cross-section for each volume is 35 μm² per μm³ and ε is −1.8 + 5.8i for the polarisation that absorbs most. The sphere's plasmon needs ε₁ near −3.5 and a small ε₂.", "From 2.30 eV to 2.47 eV, ε₁ is negative for one polarisation and positive for another, and that is the widest of several such stretches. But to count as hyperbolic it has to be larger in size than ε₂ in both, and no such range is 0.05 eV wide. Within that stretch it comes nearest at 2.34 eV, where ε is −0.14 + 5.4i along a, 0.51 + 5.4i along b and −0.68 + 6.7i along c."]}, "run_times": {"this_property": ["r²SCAN single point with independent-particle optics (12 atoms, 320 k-points, 80-point k-mesh for the optics, 201 bands, k·p interpolation between the k-points): 4.8 min on 4 vCPUs (Intel Xeon)."]}}